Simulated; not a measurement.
{"formula": "Mg3MnPd6", "space_group": "P2_1/m", "property": "relaxed structure and formation energy", "method": {"name": "r²SCAN", "program": "dft", "known_error": "On magnetic metals in our tests, it missed measured formation enthalpies by 0.08 eV per atom and volumes by 2% on average. Its competing phases and elements may have used any of our builds. Put on one zero, their energies agreed within 0.13 meV per atom in nine of ten, but about one magnetic run in fifty ended in another state."}, "notes": ["A learned potential took the relaxation's first steps, and DFT finished it. No distortion of lower symmetry was looked for, except any that an order of spins or orbitals brings, so the crystal may be unstable against one.", "The hull is built from a list of measured and predicted phases of these elements, in the same method. Most of those were relaxed by a learned potential and then loosely by DFT, which in a few left the potential's cell as it was.", "In our tests the cohesive energies of 22 transition metals missed by 0.4 eV per atom on average, and a compound carries its elements' errors in proportion.", "The states at the Fermi level are averaged over about 0.1 eV.", "A label such as Mg1 counts that element's sites, in the structure's order.", "The formation energy is relative to hcp Mg, antiferromagnetic δ-Mn (lower in r²SCAN than its usual form) and fcc Pd (ferromagnetic in r²SCAN, unlike the real metal; the moments lower that metal by about 10 meV per Pd atom).", "Our list of phases has no other structure of this formula, so none was compared.", "r²SCAN can give a metal moments that are too large, or that the real one lacks, and can choose the wrong order."], "structure": {"cell": {"a": 7.56, "b": 4.494, "c": 9.532, "beta": 108.44}, "sites": [["Mg", "2e", 0.0401, 0.25, 0.3875], ["Mg", "2e", 0.275, 0.25, 0.9882], ["Mg", "2e", 0.8605, 0.25, 0.7919], ["Mn", "2e", 0.4532, 0.25, 0.5912], ["Pd", "2e", 0.1578, 0.25, 0.6853], ["Pd", "2e", 0.3498, 0.25, 0.2971], ["Pd", "2e", 0.5655, 0.25, 0.8779], ["Pd", "2e", 0.6514, 0.25, 0.1863], ["Pd", "2e", 0.7493, 0.25, 0.4948], ["Pd", "2e", 0.9579, 0.25, 0.0866]], "relaxed_in": "r²SCAN", "before_relaxation": {"source": "a calculated one from the Alexandria database", "space_group": "P2_1/m", "cell": {"a": 7.658, "b": 4.504, "c": 9.548, "beta": 107.32}, "sites": [["Mg", "2e", 0.0409, 0.25, 0.3928], ["Mg", "2e", 0.2699, 0.25, 0.9912], ["Mg", "2e", 0.8549, 0.25, 0.7959], ["Mn", "2e", 0.4477, 0.25, 0.6001], ["Pd", "2e", 0.1497, 0.25, 0.6906], ["Pd", "2e", 0.3506, 0.25, 0.3044], ["Pd", "2e", 0.5642, 0.25, 0.8873], ["Pd", "2e", 0.65, 0.25, 0.1944], ["Pd", "2e", 0.744, 0.25, 0.5009], ["Pd", "2e", 0.9563, 0.25, 0.0919]]}}, "values": {"formation_energy_eV_per_atom": -0.582, "energy_above_hull_meV_per_atom": 32, "cohesive_energy_eV_per_atom": 3.88, "band_gap_eV": 0.0, "states_at_fermi_level_per_eV_per_atom": 0.28, "unenhanced_sommerfeld_coefficient_mJ_per_K2_per_mol_of_atoms": 0.67, "density_g_per_cm3": 8.28, "volume_Å3_per_atom": 15.36, "magnetic_order": "antiferromagnetic", "kind_of_order_is_decided_in_this_method": true, "net_moment_μB_per_formula_unit": 0.0, "dimensions_of_bonding": 3, "is_polar": false, "nearest_neighbours_Å": {"Mn–Pd": 2.59, "Mg–Pd": 2.61, "Pd–Pd": 2.73}, "neighbours": {"Mg1": "9 Pd at 2.67 to 2.96 Å, 2 Mg at 3.06 Å and 1 Mn at 3.11 Å", "Mg2": "11 Pd at 2.68 to 2.95 Å and 1 Mg at 3.10 Å", "Mg3": "8 Pd at 2.61 to 2.74 Å, 3 Mg (2 at 3.06 and 1 at 3.10 Å) and 1 Mn at 3.07 Å", "Mn": "8 Pd at 2.59 to 2.72 Å, 2 Mn at 3.06 Å and 2 Mg at 3.07 and 3.11 Å", "Pd1": "1 Mn at 2.66 Å, 5 Mg (2 at 2.67, 1 at 2.69 and 2 at 2.74 Å) and 6 Pd (2 at 2.74, 2 at 3.04 and 2 at 3.05 Å)", "Pd2 and Pd5": "3 Mn at 2.66 to 2.72 Å, 4 Mg at 2.69 to 2.82 Å and 5 Pd at 2.80 to 3.05 Å", "Pd3": "1 Mn at 2.59 Å, 4 Mg (1 at 2.61, 2 at 2.68 and 1 at 2.72 Å) and 7 Pd at 2.73 to 3.05 Å [distorted anticuboctahedron]", "Pd4": "8 Pd at 2.73 to 2.80 Å and 4 Mg (1 at 2.87, 2 at 2.95 and 1 at 2.96 Å)", "Pd6": "7 Mg at 2.67 to 2.84 Å and 5 Pd at 2.77 to 3.01 Å"}, "lowest_mixture_of_other_formulas": [{"formula": "Mg2Pd3", "space_group": "C2/m", "share_of_atoms": 0.429, "formation_energy_eV_per_atom": -0.652, "structure_is_by_analogy": true}, {"formula": "Mg3Pd5", "space_group": "Pbam", "share_of_atoms": 0.343, "formation_energy_eV_per_atom": -0.628, "structure_is_from": "the Materials Project"}, {"formula": "Mn7Pd9", "space_group": "I4/mmm", "share_of_atoms": 0.229, "formation_energy_eV_per_atom": -0.521, "structure_is_from": "the Materials Project"}], "energy_above_that_mixture_meV_per_atom": 32}, "notes_on_the_results": {"notes": ["Its electrons could fill whole bands, but these overlap the next by at least 0.80 eV."]}, "run_times": {"relaxation_and_ground_state": ["The learned potential PET-OMat, first guess at the structure, which DFT may not use (20 atoms): 12 s on 4 vCPUs (AMD EPYC).", "r²SCAN single point (20 atoms, 36 k-points, spin-polarised): 38 s on 4 vCPUs (Intel Xeon).", "r²SCAN single point, 14 runs (spin-polarised): from 36 s (20 atoms, 144 k-points, light settings) to 2.9 min (40 atoms, 144 k-points) on 16 vCPUs (Intel Xeon), summing to 18 min.", "r²SCAN relaxation, 3 runs (spin-polarised): from 73 s (20 atoms, 120 k-points, 5 steps) to 3.2 min (40 atoms, 144 k-points, 7 steps) on 16 vCPUs (Intel Xeon), summing to 6.8 min.", "r²SCAN single point with band energies (40 atoms, 144 k-points, bands at 138 k-points, spin-polarised): 4.2 min on 16 vCPUs (Intel Xeon).", "Together these used 7.9 vCPU-hours."]}}